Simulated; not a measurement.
{"fragment": "MoCl5", "formula": "MoCl5", "covered_by": "H*, 20 in the cell, or 14.8 a nm²", "face": "Mo₃Si(110)", "about": "Part of a network of reactions for the thermal atomic layer deposition of Mo3Si on itself. The slab was cut from the crystal at rev-vdW-DF2's lattice (a = 4.891 Å), and is 6.7 Å thick, with its lowest 44% of atoms held and Si outermost. In rev-vdW-DF2 it had the lowest surface energy of 15 endings of 5 low-index faces that aren't polar, each in its smallest cell, at chemical potentials midway between those of the film's equilibria with its two neighbouring solids. In rev-vdW-DF2's tests of this slab with Cl, CO and an adatom, a finer k-mesh than the energies' moved an energy of adsorption by up to 0.008 eV (0.5%), a wider cell (where the site was the same) by 0.005 eV (0.3%), and more held layers by 0.05 eV (3.1%), where the percentages are of those energies' mean size.", "method": "Plane-wave PAW DFT in our DFT code. rev-vdW-DF2 made the structures and vibrations, from starts that learned potentials proposed, and r²SCAN+rVV10, optB88-vdW and RPBE are single points on those structures. optB88-vdW is close kin to rev-vdW-DF2, so their agreement shows little. RPBE has no dispersion, so it binds large fragments too weakly, to the slab and to each other. A star marks what is adsorbed. Energies are electronic, with no zero-point energy unless they say so. PET-MAD ran with D3 dispersion. The slab is Mo48Si24, with its lowest 32 atoms held, in a cell of 1.35 nm² by 25 Å, with a dipole correction. Its k-mesh is 2×2 shifted for structures and 3×3 shifted for energies, which are extrapolated from a Gaussian smearing of 0.2 eV. Each energy had a search for lower electronic states. rev-vdW-DF2's also tested for a magnet, and the other methods have spin only where it found one. In a bond or a structure the slab's atoms are marked (s) and the layer's (l), and z is from the slab's highest atom under the layer alone. Atoms count as bonded within 1.22 times the sum of their covalent radii plus 0.1 Å, and hollows of different stacking aren't told apart. Wavenumbers are with the slab held still, so by the reduced mass the stretch of a bond to one of its atoms is too low, by up to about half where that atom is much the lighter. The layer is held still too, so the stretch of a heavy atom's bond to one of its light atoms can be several times too low. The layer's copies are spectators, and whatever the equation names is added to them. Every structure has that same count, which stay whole on the slab but are arranged anew, and its energy is taken against the layer alone, as its own search arranged it, which needn't be the lowest way. What is added can squeeze the spectators into the rest of a small cell, which can cost more than on a wide face at this coverage. Only a metal atom that is added, bare or in a complex, may bond to spectators, and not if one of its ligands is their like. Any other bond to one counts as another species, and so as another step. Whether such a layer would form, or last at a process's temperature, isn't tested here.", "the_layer_alone_in_rev-vdW-DF2": {"copies_by_their_bonds": {"H to 1 Mo": 8, "H to 3 Mo": 7, "H to 1 Si": 4, "H to 1 Mo and 1 Si": 1}}, "known_errors": ["Against 9 binding energies of H, O and small molecules on Ru, Rh and Ir, derived from measurements, the mean absolute error was 0.33 eV (29% of the mean size) in rev-vdW-DF2, 0.49 (43%) in r²SCAN+rVV10, 0.33 (29%) in optB88-vdW and 0.29 (25%) in RPBE. In rev-vdW-DF2, all of them were too strong. RPBE's error is mostly that of NH₃ and two alkanes, which it binds too weakly or not at all. In rev-vdW-DF2, 7 differences between them of over 0.2 eV (0.61 on average) were 25% off, and 100% had the right sign. So rev-vdW-DF2 missed our pass mark (0.2 eV and 25%, with differences under 50% off and 85% right in sign). Trends between faces are barely tested. No measured case had a halogen, a precursor or a large ligand, or was on Mo or a compound.", "In all 26 whole reactions that were checked against tabulated enthalpies (of metal halides, carbonyls and RuO₄), all four methods put the way from the gaseous precursor to the film too far uphill, by a mean 1.6 to 1.9 eV a molecule (47% to 57% of the mean size). Their spread doesn't show this error, and how it's shared among the steps is unknown.", "That check is of clean faces. Among spectators only two values were checked, water's binding among O on Ru and CO's barrier to burning among O on Rh (with 0.44 of a layer, against the measured 0.5), and the mean absolute error was 0.18 eV (20% of the mean size) in rev-vdW-DF2, 0.33 (37%) in r²SCAN+rVV10, 0.18 (21%) in optB88-vdW and 0.27 (30%) in RPBE. These are too few for a pass.", "A lower arrangement may exist. A fragment that is no step's reactant has seldom had such a start.", "Of 161 random states and tops on covered faces, a search twice as long from another seed found one lower by over 0.1 eV for 29 (18%), by 1.12 eV at most, and only a higher one for 25. It found one for 1 of the 2 that had none.", "In 14 random cases with no spin in the narrower cells, VASP's r²SCAN+rVV10 gave the saddles' heights over their two ends within 0.008 eV of this program's on average (1.0% of their mean size), and 0.04 eV at worst."], "search": "The learned potential PET-MAD relaxed 56 starts, and then 32 changes to the lowest. The starts brought the free molecule down onto the layer or into a hole in it, or took its poses from the clean face, so a lower form may lie behind a barrier. Another learned potential relaxed the lowest again. DFT relaxed 5 of the proposed structures.", "reaction": "MoCl5(g) → MoCl5*", "its_energy_eV": {"covered": {"rev-vdW-DF2": -3.21, "r²SCAN+rVV10": -3.6, "optB88-vdW": -3.03, "RPBE": -1.35, "range": "2.25 eV, 80% of their mean size (0.57 eV without RPBE)", "signs": "agree"}, "clean": {"rev-vdW-DF2": -3.71, "r²SCAN+rVV10": -3.9, "optB88-vdW": -3.64, "RPBE": -2.01}}, "rise_from_the_clean_face_eV": {"rev-vdW-DF2": 0.5, "r²SCAN+rVV10": 0.3, "optB88-vdW": 0.61, "RPBE": 0.67, "range": "0.37 eV, 71% of their mean size (0.31 eV without RPBE)", "signs": "agree"}, "in_rev-vdW-DF2": {"bonded": "Mo to 2 Mo and 2 Si; Cl to 1 Si (×2); Cl to 1 Mo (×2)", "bonded_on_the_clean_face": "Mo to 2 Mo and 2 Si; Cl to 1 Mo (×2); Cl to 1 Si (×2)", "bonds_to_the_slab_Å": {"Mo1–Si(s)": [2.73, 2.73], "Mo1–Mo(s)": [2.75, 2.76], "Cl3–Si(s)": [2.21], "Cl4–Mo(s)": [2.57], "Cl5–Si(s)": [2.21], "Cl6–Mo(s)": [2.57]}, "own_bonds_Å": {"Mo1–Cl2": 2.36, "Mo1–Cl3": 2.53, "Mo1–Cl4": 2.42, "Mo1–Cl5": 2.53, "Mo1–Cl6": 2.42}, "bader_charge_e": -1.52, "bader_charges_e": {"Mo1": 1.22, "Cl2": -0.5, "Cl3": -0.62, "Cl4": -0.49, "Cl5": -0.62, "Cl6": -0.49}, "work_function_eV": {"the_layer_alone": 5.22, "with_it": 5.62}, "moment_of_the_cell_μB": 0.32, "to_the_nearest_spectators_Å": ["Cl4–H(l) 2.71", "Cl6–H(l) 2.71", "Cl5–H(l) 2.97"], "structure_Å": "Mo1 0.00 0.00 1.63; Cl2 0.00 0.00 3.99; Cl3 -0.14 -2.50 1.96; Cl4 -2.41 -0.13 1.79; Cl5 0.15 2.50 1.96; Cl6 2.41 0.12 1.79; Mo(s) -1.56 -0.11 -0.63; Mo(s) 1.56 0.11 -0.63; Si(s) 0.14 -2.04 -0.18; Si(s) -0.15 2.04 -0.17; H(l) -2.69 -1.71 -0.39; H(l) 2.67 1.70 -0.40; H(l) -2.56 2.87 0.80"}, "doubts": ["Some of these results are doubtful; see the notes after them."], "notes_on_the_results": {"doubts": ["On PET-MAD 14 of 112 starts of MoCl5* on the clean face broke up, so it may split as it lands. Its state is only the lowest that stayed whole."]}, "run_times": ["a search for a fragment's layers with the learned potential PET-MAD (104 atoms): 1,509 s on 16 vCPUs (AMD EPYC).", "anneals by molecular dynamics, and relaxations with a learned potential, and not DFT (92 atoms): 93 s on one shared H100.", "relaxations with a learned potential, and not DFT, 2 runs (92 to 98 atoms): 1 to 2 s each on one shared H100.", "rev-vdW-DF2 relaxation of a slab in our DFT code, 10 runs (92 to 98 atoms): 101 to 240 s each on 16 vCPUs (AMD EPYC, Intel Xeon).", "rev-vdW-DF2 single point on a slab in our DFT code, with a search for lower electronic states, 7 runs (92 to 98 atoms): 22 to 909 s each on 16 vCPUs (AMD EPYC, Intel Xeon).", "a search for a fragment's poses with the learned potential PET-MAD (78 atoms): 893 s on 16 vCPUs (AMD EPYC).", "a search for a fragment's poses among spectators with the learned potential PET-MAD (98 atoms): 724 s on 16 vCPUs (Intel Xeon).", "r²SCAN+rVV10 single point on a slab in our DFT code, with a search for lower electronic states, 4 runs (92 to 98 atoms): 259 to 651 s each on 16 vCPUs (AMD EPYC, Intel Xeon).", "optB88-vdW single point on a slab in our DFT code, with a search for lower electronic states, 4 runs (92 to 98 atoms): 59 to 586 s each on 16 vCPUs (AMD EPYC, Intel Xeon).", "RPBE single point on a slab in our DFT code, with a search for lower electronic states, 4 runs (92 to 98 atoms): 49 to 501 s each on 16 vCPUs (AMD EPYC, Intel Xeon).", "rev-vdW-DF2 force constants of an adsorbate by finite differences in our DFT code (98 atoms): 769 s on 16 vCPUs (Intel Xeon).", "rev-vdW-DF2 relaxation with a molecule's height held in our DFT code, with the learned potential PET-MAD choosing the steps, 2 runs (98 atoms): 423 to 486 s each on 16 vCPUs (AMD EPYC)."]}